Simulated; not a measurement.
{"material": "A free film of polar orthorhombic (Pca2₁) ZrO2 with (011) faces, 8 layers of cations thick, with its lattice free, bare", "series": ["A free film of polar orthorhombic (Pca2₁) ZrO2 with (011) faces, 8 layers of cations thick, bare. What changes is the strain.", "A free film of a compound in the phase polar orthorhombic (Pca2₁) with (011) faces, 8 layers of cations thick, with its lattice free, bare. What changes is the compound.", "A free film of ZrO2 with faces that come from the fluorite cube's {110}, 8 layers of cations thick, with its lattice free, bare. What changes is the phase and its face.", "A free film of polar orthorhombic (Pca2₁) ZrO2 with (011) faces, 8 layers of cations thick, with its lattice free. What changes is what cancels the polarisation's bound charge."], "method": "Plane-wave PAW DFT in VASP 6.6.1, with static nuclei and a 600 eV cutoff, on a neutral periodic film of Zr16O32 with 14 Å of vacuum and a dipole correction. It was cut from the crystal's r²SCAN+rVV10 structure (indexed on a cell of 5.273, 5.062 and 5.085 Å at 90.0°, 90.0° and 90.0°), with a face of 5.273 × 7.175 Å at 90.0°. Energies are on a 2×1 k-mesh that is shifted off Γ. Levels are on a 2×2 one with Γ, which can miss a band's edge, and so are HSE06's energies, as differences from r²SCAN+rVV10's. One-shot HSE06 is HSE06's energy and levels on r²SCAN+rVV10's orbitals, without self-consistency. There is no vibrational energy, substrate or electrode. It began as the film that was found at that lattice with the help of the learned potential PET-MAD, whose search is in its own record, and r²SCAN+rVV10 then relaxed its atoms and its face's cell, with steps from PET-MAD. Areas are those before that, and its bonds are compared with the crystal's with that strain undone. That ended out of its phase, so it also freed 1 other form from that lattice. This one ended lowest, and came from another start than the first. The energy gained by freeing the lattice counts from the lower of that start and the first. Every atom was free, with no symmetry. The other functionals' values are single points on that structure and on its crystal's. By our own marks, a film keeps its phase if at most a twentieth of its middle layers' bonds break, as few are new, and as vectors they lie within 0.35 Å of the crystal's on average. A bond that moves by over 1.2 Å counts as broken.", "known_errors": ["r²SCAN+rVV10's bare surface energies, as means over Wulff shapes, against 17 measured on oxides, nearly all by calorimetry on powders: 28% off on average (our mark is 25%), and 7 are too large in size; the changes between them are 79% off (mark 50%), and 37 of 49 go the right way. This missed our marks. The measurements disagree too: monoclinic ZrO2 has 3.45 J/m² by its heat of solution (Radha et al., 2009), and 1.93 by that of adsorbing water (Drazin and Castro, 2015).", "r²SCAN+rVV10's shifts of the outer atoms, against 18 from diffraction on TiO2, Al2O3, MgO and ZnO: 64% off on average (our mark is 40%), and 12 are too large in size; 16 of 18 have the right sign. This missed our marks.", "The crystals' ionisation energies in HSE06, one-shot or self-consistent, against 9 from photoemission on oxides and GaN: 7% off on average (our mark is 10%), and 3 are too large in size; the changes between them are 71% off (mark 50%), and 24 of 27 go the right way. This missed our marks.", "A search with twice the effort, from another seed, found a lower form, by over 0.02 J/m², in 0 of 40 bare films that keep their phase. The largest gain was 0.00 J/m², or 0% of their mean surface energy.", "The records give the forms so found, but a film with no such start may have missed as much.", "In PBEsol, Quantum ESPRESSO's energies for each area differ from VASP's by 1.1% on average, in 82 of our bare films.", "On average over the 319 of our bare ZrO2 films that had both, one-shot HSE06 differs from self-consistent HSE06 by 0.2% in the energy for each area, +0.05 eV (+0.6%) in the ionisation energy and +0.12 eV (+2.4%) in the gap."], "doubts": ["Some of these results are doubtful; see the notes after them."], "thickness_at_the_crystal's_density_nm": 1.43, "r²SCAN+rVV10_phase": "Of the 81 bonds that its middle has as cut, it has broken 11, and it has made 9 new. As vectors they lie 0.69 Å from the crystal's. The coordination there is 6.6. So it has left its phase, as it was cut. Of the compound's crystals that we calculated, each turned and strained to fit, the nearest to its middle is tetragonal (P4₂/nmc), with the atoms a root-mean-square 0.26 Å off, and the next is cubic P-43m (the rhombohedral R3m phase before any strain), at 0.33 Å. That is no close fit.", "energies": {"about": "The film's energy over that of its crystal, for the area of its two faces, so it's their mean.", "excess_energy_J_per_m2": {"r²SCAN+rVV10": 1.27, "r²SCAN": 1.015, "PBEsol": 0.874, "LDA": 1.093, "one-shot HSE06": 0.861, "HSE06": 0.855, "spread_as_percent_of_the_main_value": 33}, "the_compound's_usual_phase": "monoclinic (P2₁/c)", "the_film's_energy_over_that_phase's_crystal_meV_per_cation": {"r²SCAN+rVV10": 409.5, "r²SCAN": 349.6, "PBEsol": 310.4, "LDA": 362.6, "one-shot HSE06": 316.4, "HSE06": 314.9}, "its_own_crystal's_part_of_that_meV_per_cation": {"r²SCAN+rVV10": 34.8, "r²SCAN": 50.0, "PBEsol": 52.3, "LDA": 40.1, "one-shot HSE06": 62.4, "HSE06": 62.7}}, "r²SCAN+rVV10_stress": {"principal_strains_percent": [2.67, -5.16], "energy_gained_by_freeing_the_lattice_meV_per_cation": 87.8}, "r²SCAN+rVV10_polarisation": {"the_crystal's_bound_charge_by_formal_charges": "0.91 e on each face of the cell (39 μC/cm²), positive on the bottom"}, "levels_eV": {"the_top's_vacuum_over_the_bottom's": {"r²SCAN+rVV10": 0.0, "r²SCAN": 0.0, "PBEsol": 0.0, "LDA": 0.0, "HSE06": 0.0}, "about_the_edges": "Against the vacuum beside each face. The film's own edges are its last filled and first empty levels, wherever in the film they lie.", "the_film's_own_edges": {"r²SCAN+rVV10": {"top": {"ionisation_energy": 6.85, "electron_affinity": 2.46}, "bottom": {"ionisation_energy": 6.86, "electron_affinity": 2.46}, "gap": 4.4}, "one-shot HSE06": {"top": {"ionisation_energy": 7.61, "electron_affinity": 2.02}, "bottom": {"ionisation_energy": 7.61, "electron_affinity": 2.02}, "gap": 5.59}, "HSE06": {"top": {"ionisation_energy": 7.56, "electron_affinity": 2.06}, "bottom": {"ionisation_energy": 7.56, "electron_affinity": 2.06}, "gap": 5.5}}}, "r²SCAN+rVV10_structure": {"about": "Coordinations are Hoppe's effective ones, with their weighted bond lengths. An anion's charge is Bader's, with its hydrogens'. A face's anions are those down to 1.2 Å under its outer layer of cations.", "space_group_within_0.05_A": "P2_1/m", "its_cut_leaves_two_like_faces": false, "the_crystal": {"coordination": 6.8, "bond_A": 2.148, "bader_charge_e": 2.68, "anions": ["4 O on 3 cations at 2.12 Å, -1.33 e", "4 O on 4 cations at 2.19 Å, -1.35 e"]}, "layers_of_cations_from_the_top": {"coordination": [5.9, 6.7, 6.6, 6.6, 6.6, 6.6, 6.7, 5.9], "bond_A": [2.116, 2.145, 2.131, 2.135, 2.135, 2.131, 2.145, 2.116], "bader_charge_e": [2.62, 2.64, 2.66, 2.66, 2.66, 2.66, 2.64, 2.62]}, "spacings_between_them_A": [1.096, 2.611, 1.226, 2.539, 1.226, 2.612, 1.095], "their_changes_from_the_crystal's_percent": [-38.9, 45.6, -31.6, 41.5, -31.7, 45.6, -39.0], "each_face's_anions_and_any_foreign_ones_inside": {"top": ["4 O on 3 cations at 2.14 Å, -1.32 e"], "bottom": ["4 O on 3 cations at 2.14 Å, -1.32 e"]}, "cell_A": [[5.414, 0.001, 0.0], [0.001, 6.805, 0.0], [0.0, 0.0, 27.3]], "fractional_positions": {"O": "0.9962 0.9678 0.7440; 0.9962 0.4678 0.7440; 0.4627 0.4678 0.7412; 0.4627 0.9678 0.7412; 0.9477 0.2178 0.6750; 0.9477 0.7178 0.6750; 0.4663 0.2179 0.6698; 0.4663 0.7179 0.6698; 0.6800 0.9678 0.6063; 0.6800 0.4678 0.6063; 0.1978 0.4679 0.6023; 0.1978 0.9679 0.6023; 0.1315 0.7179 0.5358; 0.1315 0.2179 0.5358; 0.6497 0.7180 0.5323; 0.6497 0.2180 0.5323; 0.8580 0.4680 0.4677; 0.8580 0.9680 0.4677; 0.3763 0.9680 0.4642; 0.3763 0.4680 0.4642; 0.3101 0.2180 0.3977; 0.3101 0.7180 0.3977; 0.8280 0.2181 0.3937; 0.8280 0.7181 0.3937; 0.0424 0.9681 0.3302; 0.0424 0.4681 0.3302; 0.5613 0.4682 0.3250; 0.5613 0.9682 0.3250; 0.0470 0.7182 0.2588; 0.0470 0.2182 0.2588; 0.5133 0.7181 0.2560; 0.5133 0.2181 0.2560", "Zr": "0.2181 0.7177 0.7272; 0.2181 0.2177 0.7272; 0.7277 0.9679 0.6870; 0.7277 0.4679 0.6870; 0.4068 0.2178 0.5914; 0.4068 0.7178 0.5914; 0.9229 0.4680 0.5465; 0.9229 0.9680 0.5465; 0.5848 0.7179 0.4535; 0.5848 0.2179 0.4535; 0.1011 0.9681 0.4086; 0.1011 0.4681 0.4086; 0.7815 0.2180 0.3129; 0.7815 0.7180 0.3129; 0.2913 0.4682 0.2728; 0.2913 0.9682 0.2728"}}, "notes_on_the_results": {"doubts": ["This film has left the phase that it was cut from, so its values are those of the lowest form that was found, and its energy for each area isn't that phase's surface energy. "]}, "run_times": ["a crystal's r²SCAN+rVV10 relaxation in VASP, with steps from PET-MAD, 10 runs (12 to 24 atoms): 274 to 1,537 s each on 16 vCPUs (AMD EPYC, Intel Xeon).", "a search of the faces with the learned potential PET-MAD, 2 runs (48 atoms): 338 to 657 s each on 16 vCPUs (AMD EPYC).", "a film's r²SCAN+rVV10 relaxation in VASP, with steps from PET-MAD, 9 runs (48 atoms): 607 to 2,291 s each on 16 vCPUs (AMD EPYC, Intel Xeon).", "relaxations with the learned potential PET-MAD (48 atoms): 53 s on 8 vCPUs (Intel Xeon).", "a film's single points in VASP, in r²SCAN+rVV10, r²SCAN, PBEsol and the LDA, with Bader's charges by critic2 (48 atoms): 439 s on 16 vCPUs (AMD EPYC).", "a film's one-shot HSE06 single point in VASP, after one in r²SCAN+rVV10 (48 atoms): 943 s on 16 vCPUs (AMD EPYC).", "a film's HSE06 single point in VASP, after one in r²SCAN+rVV10 (48 atoms): 4,201 s on 32 vCPUs (Intel Xeon).", "a crystal's single points in VASP, in r²SCAN+rVV10, r²SCAN, PBEsol and the LDA, with Bader's charges by critic2 (12 atoms): 174 s on 8 vCPUs (AMD EPYC).", "a crystal's one-shot HSE06 single point in VASP, after one in r²SCAN+rVV10, 3 runs (12 atoms): 171 to 197 s each on 8 vCPUs (AMD EPYC).", "a crystal's HSE06 single point in VASP, after one in r²SCAN+rVV10, 3 runs (12 atoms): 850 to 1,197 s each on 32 vCPUs (AMD EPYC).", "a crystal's single points in VASP, in r²SCAN+rVV10, r²SCAN, PBEsol and the LDA, with Bader's charges by critic2, 2 runs (12 atoms): 179 to 240 s each on 16 vCPUs (AMD EPYC).", "a crystal's r²SCAN+rVV10 relaxation in VASP, with steps from PET-MAD, 2 runs (12 atoms): 330 to 446 s each on 8 vCPUs (Intel Xeon)."]}